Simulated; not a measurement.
{"formula": "Sr2Pd3AgSn4", "space_group": "P-4m2", "property": "orbital make-up of the electronic states", "method": {"name": "r²SCAN, with Löwdin's projections of the states", "program": "our DFT code", "known_error": "In our tests on 61 crystals, our DFT code and VASP agreed within 0.05 eV on a centre and 1 point on a share nine times in ten, but another choice of orbitals often changes a share by 10 to 60% of itself, and typically moves a centre by 0.1 eV, or by 0.3 for an early metal's d and 0.7 for a metal's p."}, "notes": ["Our DFT code projects the states on free atoms' orbitals, made orthogonal by Löwdin's method, and our own script averages over energy, so counts and shares are approximate.", "A shell's centre is the mean energy of the middle 80% of its filled states, over all its element's atoms, and its marks are the means around their 10% and 90% points. Its count includes its share of the bonds, so a formally empty shell has one too.", "Energies are from the Fermi level, and states are counted down to −12 eV, or −17 for Sn 5s and Sn 5p. A shell may have gaps between its marks, so its centre is a mean and needn't be a level. Weight in a distant band can pull a mark far out, and the centre too.", "Densities of states are of both spins, and are converged to about 5%, except beside narrow peaks and in dips. Those at the Fermi level are averaged over about 0.1 eV, so beside a steep edge they take in its tail.", "The rest of the states lies in shells that aren't named, such as most elements' outer s, or in no orbital, as between the atoms. Most metals' empty p shells aren't projected on, so their neighbours' counts and shares take in part of that weight.", "The empty d shell of Sr is projected on for the shares, and not for the counts.", "The d shell of Sr is wide enough to take in part of the neighbours' states, so its weight at the Fermi level can be too high.", "These states are calculated without spin–orbit coupling, which would split Sn 5p."], "structure": {"cell": {"a": 4.655, "c": 10.935}, "sites": [["Sr", "2g", 0, 0.5, 0.2471], ["Pd", "1a", 0, 0, 0], ["Pd", "2g", 0, 0.5, 0.6266], ["Ag", "1b", 0.5, 0.5, 0], ["Sn", "1c", 0.5, 0.5, 0.5], ["Sn", "1d", 0, 0, 0.5], ["Sn", "2g", 0, 0.5, 0.8703]], "relaxed_in": "r²SCAN", "starting_structure": "a calculated one from the Alexandria database"}, "values": {"filled_shells": {"Pd 4d": {"electrons_per_atom": 9.4, "centre_eV": -3.23, "lower_mark_eV": -4.4, "upper_mark_eV": -1.9}, "Ag 4d": {"electrons_per_atom": 9.8, "centre_eV": -5.3, "lower_mark_eV": -5.8, "upper_mark_eV": -4.2}, "Sn 5s": {"electrons_per_atom": 1.5, "centre_eV": -7.47, "lower_mark_eV": -9.2, "upper_mark_eV": -2.2}, "Sn 5p": {"electrons_per_atom": 3.0, "centre_eV": -2.63, "lower_mark_eV": -5.5, "upper_mark_eV": -0.4}}, "states_at_the_fermi_level_per_eV_per_atom": 0.44, "mean_states_per_eV_per_atom_in_ranges_from_the_fermi_level": {"−1.5 to 0 eV": 0.52, "−0.3 to 0 eV": 0.48, "0 to 0.3 eV": 0.46, "0 to 1.5 eV": 0.38}, "shares_at_the_fermi_level_percent": {"Sn 5p": 50, "Sr 4d": 20, "Pd 4d": 16, "Sn 5s": 5, "Ag 4d": 2, "the rest": 7}, "states_at_the_fermi_level_per_eV_per_atom_of_its_element": {"Sr 4d": 0.45, "Pd 4d": 0.24, "Ag 4d": 0.083, "Sn 5s": 0.053, "Sn 5p": 0.55}}, "ground_state": {"method": "r²SCAN", "program": "our DFT code", "energy_above_hull_meV_per_atom": 12, "magnetic_order": "none"}, "notes_on_the_results": {"notes": ["Within 1.5 eV of the Fermi level the density of states, per eV and atom and averaged over about 0.1 eV, is highest (0.56) at −1.25 eV. Within 1.5 eV of the Fermi level it is lowest (0.29) at the upper end of that range."]}, "run_times": {"this_property": ["Our DFT code, r²SCAN single point with density of states, 2 runs (10 atoms, 256 k-points, 1,176-point k-mesh for the density of states): 43 to 47 s each on 16 vCPUs (AMD EPYC).", "Of these, the runs added for the analysis of the shells (methods run: r²SCAN) used 13 vCPU-minutes.", "Of these, the runs added for the analysis of the Fermi level (methods run: r²SCAN) used 11 vCPU-minutes.", "A calculation may also rest on runs that weren't added for it."]}}